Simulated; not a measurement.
{"material": "amorphous SiO₂/largely crystalline HfO₂ with an oxide layer of 75% P and 25% Pa", "family": "dipole layers between amorphous silica and largely crystalline hafnia", "design": {"dopant": "P", "codopant": "Pa", "share": 25}, "added_cations_1e14_per_cm2": {"P": 5.44, "Pa": 1.81}, "method": "Learned potentials made this structure. NEP89 quenched the two films, and PET-MAD relaxed them, and then, with every mass set to 25 u, melted the middle of the stack at 5000 K, held it at 3200 K for 4.5 ps, cooled it to 1400 K in 9 ps and then to 100 K, and relaxed it. r²SCAN at 500 eV (PAW, Γ point, dipole correction) then relaxed it for up to 12 steps, towards 0.12 eV/Å. Atoms tagged 0 stayed where the potentials put them, and those tagged 2 moved as one body. The undoped stacks' and crystalline oxides' values were calculated beforehand in the DFT code, with the same PAW files. A threshold shift is the vacuum step of a blank, which is the same stack with a layer of HfO₂, less this stack's. In trials with P alone, no chain of bonds joined the silica to the hafnia in 3 of 16 cells. The shift of such a cell is that of two separate faces with the oxide between them, and not of a bonded gate stack.", "check_against_measurements": "This method missed its check: for six elements, differences between mean shifts were 0.32 V off, where 0.25 was allowed and predicting no change gives 0.44. That supports a large change's direction, and not its size. The other quantities are unchecked. No measured shift was compared for P. No measured shift was compared for Pa.", "limits": "There is no silicon channel, gate metal or fixed charge, and the layer was put at the interface by hand. The potentials have no explicit long-range electrostatics. PET-MAD's energies favour large dipoles more than r²SCAN's do, so it probably exaggerates differences between layers. The slab's free faces can set its gap. The melt's height is fixed by an assumed volume for each oxide, which the added thickness mostly repeats.", "note": "This is one small glass. Its step scatters from glass to glass by 0.6 to 1.2 V, depending on the layer, so only the mean of many is a prediction. A state's shares are as the DFT code divides it among the atoms, and another division would give other shares.", "zero_of_the_shifts": "The blank only adds HfO₂ to HfO₂, which should shift nothing, yet its vacuum step lies 0.26 ± 0.05 V from that of the stack with no layer, for an unknown cause. So the zero of these shifts is unsure by about that much, and those from the blank were mostly more negative than the measured ones.", "threshold_shift_of_all_cells_V": {"mean": -0.594, "standard_error": 0.094, "cells": 126, "mean_from_the_stack_with_no_layer": -0.326}, "r2SCAN": {"vacuum_step_hafnia_less_silica_eV": -1.618, "slab_gap_eV": 2.986, "highest_filled_state_shares": {"O": 0.96, "Si": 0.01, "Hf": 0.01, "P": 0.02, "Pa": 0.0}, "lowest_empty_state_shares": {"O": 0.13, "Si": 0.0, "Hf": 0.02, "P": 0.0, "Pa": 0.85}, "threshold_shift_V": 0.279, "largest_force_left_eV_per_angstrom": 0.114, "dopants": {"P": {"effective_coordination_number": 3.9, "oxygen_bond_angstrom": 1.541, "share_of_its_oxygens_on_Si": 0.12, "share_of_its_oxygens_on_Hf": 0.75}, "Pa": {"effective_coordination_number": 5.02, "oxygen_bond_angstrom": 2.153, "share_of_its_oxygens_on_Si": 0.25, "share_of_its_oxygens_on_Hf": 0.75}}, "Si_O_Si_bridges": 44, "oxygens_on_one_Si": 8, "O_O_bonds": 0}, "structure_from_the_learned_potentials": {"cell_angstrom": [10.5, 10.5, 31.0], "elements": "O Si O O O O Si O O O Si O O O Si O O Si O Si O Si O O O Si O Si Si O Si Si O O O O Si O O O O O Si O O O O O Si Si Si Si O O O O O O O O Si O O Si Si Si O O Si O Si O Hf O O O Hf Hf Hf O O O Hf Hf O O O Hf Hf O O Hf O O O O Hf O O Hf Hf Hf O O O O O O Hf O Hf O O O O O Hf O Hf Hf O Hf O Hf O O O O O O Hf O Hf O O O O O Hf Hf O O O O O O O O P P O O O O O O P Pa O O O Pa P O O O O O P O O P", "tags": "1010111101100101101110101000101111011100001000010010101001000001011011002222222111221221121211111221122211222111212121212121212122112212121112111111111111111111111111111111", "positions_angstrom": [[6.937, 2.296, 13.561], [9.276, 6.598, 9.131], [2.083, 9.741, 11.21], [2.996, 5.014, 5.414], [8.142, 2.762, 11.208], [8.622, 8.443, 12.036], [1.436, 2.81, 12.868], [0.278, 9.63, 12.913], [1.563, 6.036, 7.145], [8.92, 6.236, 10.674], [1.381, 8.671, 12.172], [9.256, 2.443, 7.699], [2.486, 1.594, 9.138], [8.428, 0.17, 13.445], [8.118, 1.306, 7.588], [9.149, 0.298, 10.914], [3.007, 5.936, 14.549], [5.619, 5.34, 8.685], [4.49, 9.392, 11.95], [3.596, 10.168, 10.821], [8.922, 3.662, 13.775], [3.418, 9.474, 7.668], [4.051, 1.207, 11.042], [8.483, 7.932, 8.613], [5.854, 10.357, 13.978], [4.455, 5.193, 6.117], [5.246, 6.572, 5.755], [1.819, 4.564, 6.482], [6.928, 0.706, 13.159], [4.248, 5.209, 7.775], [4.506, 9.55, 13.583], [1.66, 2.774, 9.951], [4.594, 7.991, 14.172], [1.016, 4.351, 13.046], [0.328, 7.123, 9.078], [7.051, 4.909, 12.426], [9.286, 9.899, 12.312], [2.961, 3.638, 10.462], [0.644, 3.569, 8.986], [4.739, 2.2, 7.831], [10.146, 8.079, 6.703], [4.772, 8.794, 7.092], [9.494, 7.064, 11.973], [6.522, 4.073, 8.166], [7.016, 1.912, 6.554], [3.622, 9.763, 9.271], [6.17, 6.789, 8.213], [6.682, 0.648, 11.542], [5.922, 2.996, 7.075], [5.887, 7.631, 6.84], [7.849, 1.259, 10.58], [8.675, 8.676, 7.187], [3.263, 10.331, 14.24], [8.685, 10.321, 7.236], [0.97, 2.287, 11.35], [0.257, 4.085, 6.378], [2.465, 3.141, 7.003], [9.586, 6.379, 13.426], [2.119, 8.528, 7.521], [7.323, 1.287, 9.002], [10.026, 3.853, 7.832], [3.101, 0.407, 6.935], [5.366, 3.873, 5.815], [5.567, 5.071, 11.799], [0.922, 7.451, 7.584], [7.791, 3.458, 12.653], [5.208, 3.495, 11.743], [9.201, 5.213, 8.232], [3.842, 2.723, 11.511], [5.521, 5.528, 10.26], [3.167, 1.871, 7.683], [7.318, 8.254, 6.349], [9.677, 2.406, 24.056], [8.322, 9.41, 25.517], [3.071, 5.906, 25.527], [8.321, 5.906, 25.518], [9.689, 5.905, 24.05], [7.02, 4.153, 25.156], [9.689, 9.407, 24.048], [9.417, 2.394, 21.934], [4.068, 2.439, 21.935], [0.86, 0.873, 16.402], [1.775, 7.656, 25.157], [7.026, 7.656, 25.148], [9.511, 5.977, 21.919], [8.263, 0.67, 23.566], [5.872, 2.408, 25.585], [2.551, 4.436, 17.888], [8.301, 7.596, 21.432], [3.013, 4.148, 23.576], [1.801, 6.184, 21.198], [1.767, 0.658, 25.164], [2.749, 2.415, 17.971], [4.1, 9.525, 22.021], [4.216, 5.868, 21.876], [4.528, 4.412, 17.188], [3.098, 7.803, 21.49], [0.619, 2.406, 25.586], [5.542, 4.154, 23.772], [8.082, 0.623, 21.524], [2.85, 4.032, 21.417], [4.437, 5.906, 24.054], [0.293, 4.154, 23.773], [5.881, 5.911, 25.576], [10.165, 2.205, 18.144], [5.99, 9.723, 18.64], [3.026, 7.658, 23.572], [5.541, 0.66, 23.772], [4.425, 2.408, 24.063], [1.62, 2.24, 21.477], [2.998, 0.695, 21.414], [9.416, 4.12, 20.085], [5.882, 9.405, 25.578], [6.972, 5.866, 21.578], [5.552, 7.658, 23.76], [9.571, 0.589, 20.194], [7.02, 0.659, 25.155], [1.093, 1.922, 14.142], [4.436, 9.408, 24.056], [0.211, 9.465, 19.543], [3.063, 2.409, 25.545], [0.154, 5.755, 20.174], [8.264, 4.147, 23.568], [7.963, 3.208, 15.606], [0.63, 5.91, 25.58], [1.596, 0.658, 19.278], [3.071, 9.409, 25.528], [6.941, 2.2, 21.412], [0.293, 0.66, 23.773], [3.012, 0.67, 23.577], [2.566, 1.28, 15.403], [9.788, 7.665, 19.962], [1.768, 4.153, 25.163], [8.314, 2.408, 25.536], [1.75, 9.252, 21.001], [0.304, 7.657, 23.763], [1.537, 4.192, 16.195], [8.277, 7.658, 23.563], [0.083, 2.409, 20.12], [7.911, 3.929, 21.443], [9.263, 9.325, 21.988], [0.629, 9.404, 25.579], [1.428, 4.057, 19.756], [3.879, 4.39, 19.732], [6.111, 4.251, 15.186], [1.392, 8.404, 18.248], [4.541, 6.114, 12.552], [4.766, 7.935, 20.114], [2.938, 0.975, 18.456], [6.107, 8.783, 19.739], [2.933, 6.514, 17.616], [9.182, 4.62, 16.164], [6.367, 2.623, 16.869], [3.076, 2.709, 12.913], [8.91, 1.487, 16.163], [0.508, 7.487, 11.545], [5.249, 3.463, 16.203], [0.271, 5.227, 14.857], [6.807, 9.354, 21.061], [9.766, 10.204, 17.828], [6.784, 4.187, 19.668], [5.566, 5.671, 19.901], [10.031, 1.049, 17.121], [0.964, 7.169, 16.052], [4.167, 2.55, 15.565], [3.95, 0.863, 19.609], [7.069, 7.523, 19.558], [2.545, 7.771, 12.916], [3.637, 6.874, 13.614], [0.695, 5.965, 18.205], [3.213, 0.167, 17.218], [1.514, 7.104, 17.462]]}, "structure_after_r2SCAN": {"cell_angstrom": [10.5, 10.5, 31.0], "elements": "O Si O O O O Si O O O Si O O O Si O O Si O Si O Si O O O Si O Si Si O Si Si O O O O Si O O O O O Si O O O O O Si Si Si Si O O O O O O O O Si O O Si Si Si O O Si O Si O Hf O O O Hf Hf Hf O O O Hf Hf O O O Hf Hf O O Hf O O O O Hf O O Hf Hf Hf O O O O O O Hf O Hf O O O O O Hf O Hf Hf O Hf O Hf O O O O O O Hf O Hf O O O O O Hf Hf O O O O O O O O P P O O O O O O P Pa O O O Pa P O O O O O P O O P", "tags": "1010111101100101101110101000101111011100001000010010101001000001011011002222222111221221121211111221122211222111212121212121212122112212121112111111111111111111111111111111", "positions_angstrom": [[6.683, 2.155, 13.516], [9.276, 6.598, 9.131], [1.942, 9.47, 11.112], [2.996, 5.014, 5.414], [8.014, 2.693, 11.24], [8.502, 8.411, 11.93], [1.262, 2.82, 12.86], [0.173, 9.504, 12.884], [1.563, 6.036, 7.145], [8.794, 6.181, 10.62], [1.257, 8.482, 12.18], [9.256, 2.443, 7.699], [2.486, 1.594, 9.138], [8.282, 0.07, 13.383], [8.118, 1.306, 7.588], [9.09, 0.272, 10.901], [2.992, 5.848, 14.665], [5.619, 5.34, 8.685], [4.357, 9.268, 11.906], [3.428, 10.07, 10.834], [8.606, 3.51, 13.863], [3.418, 9.474, 7.668], [3.719, 1.118, 11.275], [8.483, 7.932, 8.613], [5.689, 10.236, 13.923], [4.455, 5.193, 6.117], [5.246, 6.572, 5.755], [1.819, 4.564, 6.482], [6.769, 0.559, 13.092], [4.248, 5.209, 7.775], [4.352, 9.405, 13.536], [1.644, 2.77, 9.933], [4.533, 7.859, 14.106], [0.583, 4.243, 13.199], [0.328, 7.123, 9.078], [6.866, 4.817, 12.481], [9.198, 9.836, 12.268], [2.935, 3.626, 10.432], [0.644, 3.569, 8.986], [4.739, 2.2, 7.831], [10.146, 8.079, 6.703], [4.772, 8.794, 7.092], [9.274, 6.981, 11.959], [6.522, 4.073, 8.166], [7.016, 1.912, 6.554], [3.622, 9.763, 9.271], [6.17, 6.789, 8.213], [6.566, 0.553, 11.469], [5.922, 2.996, 7.075], [5.887, 7.631, 6.84], [7.772, 1.199, 10.576], [8.675, 8.676, 7.187], [3.053, 10.109, 14.178], [8.685, 10.321, 7.236], [0.905, 2.322, 11.31], [0.257, 4.085, 6.378], [2.465, 3.141, 7.003], [9.124, 6.286, 13.401], [2.119, 8.528, 7.521], [7.323, 1.287, 9.002], [10.026, 3.853, 7.832], [3.101, 0.407, 6.935], [5.366, 3.873, 5.815], [5.411, 4.972, 11.779], [0.922, 7.451, 7.584], [7.558, 3.345, 12.654], [5.118, 3.374, 11.696], [9.201, 5.213, 8.232], [3.682, 2.701, 11.573], [5.47, 5.479, 10.26], [3.167, 1.871, 7.683], [7.318, 8.254, 6.349], [8.67, 2.091, 23.804], [7.316, 9.095, 25.264], [2.065, 5.59, 25.274], [7.315, 5.59, 25.265], [8.683, 5.59, 23.797], [6.014, 3.838, 24.903], [8.683, 9.092, 23.795], [8.453, 2.081, 21.677], [3.092, 2.111, 21.721], [0.156, 0.535, 16.057], [0.768, 7.34, 24.904], [6.02, 7.341, 24.895], [8.517, 5.639, 21.638], [7.257, 0.355, 23.314], [4.866, 2.093, 25.332], [1.806, 4.029, 17.756], [7.331, 7.279, 21.163], [2.007, 3.833, 23.323], [0.803, 5.868, 20.967], [0.761, 0.343, 24.911], [1.99, 1.983, 17.71], [3.125, 9.193, 21.776], [3.236, 5.588, 21.591], [3.835, 4.082, 17.13], [2.124, 7.489, 21.239], [-0.387, 2.091, 25.333], [4.536, 3.838, 23.519], [7.134, 0.345, 21.254], [1.906, 3.696, 21.194], [3.431, 5.591, 23.801], [-0.713, 3.838, 23.521], [4.875, 5.596, 25.324], [9.514, 1.855, 17.869], [5.079, 9.381, 18.341], [2.019, 7.343, 23.319], [4.535, 0.345, 23.519], [3.419, 2.092, 23.81], [0.653, 1.936, 21.254], [2.02, 0.361, 21.192], [8.511, 3.789, 19.801], [4.876, 9.089, 25.325], [5.97, 5.569, 21.328], [4.546, 7.342, 23.507], [8.646, 0.286, 19.914], [6.014, 0.344, 24.902], [0.946, 1.686, 13.928], [3.43, 9.092, 23.803], [-0.702, 9.13, 19.374], [2.057, 2.094, 25.292], [-0.784, 5.443, 19.888], [7.258, 3.832, 23.315], [7.322, 2.966, 15.593], [-0.376, 5.594, 25.328], [0.803, 0.303, 19.138], [2.064, 9.094, 25.275], [6.003, 1.924, 21.132], [-0.713, 0.345, 23.52], [2.006, 0.354, 23.324], [2.073, 0.888, 15.346], [8.838, 7.336, 19.689], [0.762, 3.838, 24.91], [7.307, 2.093, 25.283], [0.741, 8.954, 20.887], [-0.702, 7.342, 23.51], [0.878, 3.909, 16.038], [7.27, 7.343, 23.31], [-0.832, 2.093, 19.874], [6.977, 3.653, 21.162], [8.298, 9.009, 21.709], [-0.377, 9.088, 25.326], [0.546, 3.726, 19.501], [3.04, 3.953, 19.58], [5.472, 3.947, 15.147], [0.706, 8.047, 18.286], [4.342, 5.963, 12.51], [3.814, 7.668, 19.858], [2.15, 0.574, 18.316], [5.155, 8.493, 19.482], [2.25, 6.128, 17.78], [8.462, 4.413, 16.19], [5.769, 2.386, 16.895], [2.887, 2.991, 12.928], [8.195, 1.158, 15.956], [0.348, 7.267, 11.666], [4.634, 3.157, 16.179], [-0.44, 5.036, 14.872], [5.847, 9.089, 20.79], [9.102, 9.858, 17.558], [5.878, 3.967, 19.409], [4.602, 5.399, 19.641], [9.371, 0.699, 16.84], [0.576, 6.937, 15.959], [3.623, 2.178, 15.543], [3.143, 0.534, 19.48], [6.113, 7.221, 19.327], [2.423, 7.62, 12.953], [3.532, 6.731, 13.647], [-0.1, 5.691, 17.962], [2.439, -0.318, 17.142], [0.89, 6.8, 17.43]]}, "run_times": ["melt and quench of 2 cells with the learned potential PET-MAD, 64 runs (172 atoms): 2,131 to 17,304 s each on 4 vCPUs (AMD EPYC, Intel Xeon).", "r²SCAN relaxation, 128 runs (172 atoms): 285 to 2,963 s each on 16 vCPUs (AMD EPYC, Intel Xeon).", "HSE06 single point, 4 runs (172 atoms): 396 to 627 s each on 16 vCPUs (AMD EPYC)."]}